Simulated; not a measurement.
{"formula": "Y3AsS2", "space_group": "Immm", "property": "orbital make-up of the electronic states", "method": {"name": "r²SCAN, with Löwdin's projections of the states", "program": "our DFT code", "known_error": "In our tests on 61 crystals, our DFT code and VASP agreed within 0.05 eV on a centre and 1 point on a share nine times in ten, but another choice of orbitals often changes a share by 10 to 60% of itself, and typically moves a centre by 0.1 eV, or by 0.3 for an early metal's d and 0.7 for a metal's p."}, "notes": ["Our DFT code projects the states on free atoms' orbitals, made orthogonal by Löwdin's method, and our own script averages over energy, so counts and shares are approximate.", "A shell's centre is the mean energy of the middle 80% of its filled states, over all its element's atoms, and its marks are the means around their 10% and 90% points. Its count includes its share of the bonds, so a formally empty shell has one too.", "Energies are from the Fermi level, and states are counted down to −17 eV. A shell may have gaps between its marks, so its centre is a mean and needn't be a level. Weight in a distant band can pull a mark far out, and the centre too.", "Densities of states are of both spins, and are converged to about 5%, except beside narrow peaks and in dips. Those at the Fermi level are averaged over about 0.1 eV, so beside a steep edge they take in its tail.", "The rest of the states lies in shells that aren't named, such as most elements' outer s, or in no orbital, as between the atoms. Most metals' empty p shells aren't projected on, so their neighbours' counts and shares take in part of that weight.", "The d shell of Y is wide enough to take in part of the neighbours' states, so its weight in the filled states and at the Fermi level can be too high."], "values": {"filled_shells": {"Y 4d": {"electrons_per_atom": 2.1, "centre_eV": null, "lower_mark_eV": null, "upper_mark_eV": -0.4}, "As 4s": {"electrons_per_atom": 1.5, "centre_eV": -11.67, "lower_mark_eV": -11.9, "upper_mark_eV": -11.1}, "As 4p": {"electrons_per_atom": 3.9, "centre_eV": -3.49, "lower_mark_eV": -4.9, "upper_mark_eV": -2.7}, "S 3p": {"electrons_per_atom": 4.7, "centre_eV": -5.44, "lower_mark_eV": -6.3, "upper_mark_eV": -4.3}}, "states_at_the_fermi_level_per_eV_per_atom": 0.38, "mean_states_per_eV_per_atom_in_ranges_from_the_fermi_level": {"−1.5 to 0 eV": 0.21, "−0.3 to 0 eV": 0.33, "0 to 0.3 eV": 0.42, "0 to 1.5 eV": 0.55}, "shares_at_the_fermi_level_percent": {"Y 4d": 83, "S 3p": 6, "As 4p": 4, "the rest": 7}, "states_at_the_fermi_level_per_eV_per_atom_of_its_element": {"Y 4d": 0.63, "As 4s": 0.004, "As 4p": 0.095, "S 3p": 0.069}}, "structure": {"cell": {"a": 3.99, "b": 5.634, "c": 11.921}, "sites": [["Y", "2a", 0, 0, 0], ["Y", "4i", 0, 0, 0.3323], ["As", "2d", 0.5, 0, 0.5], ["S", "4j", 0.5, 0, 0.1664]], "relaxed_in": "r²SCAN", "starting_structure": "a calculated one from the Alexandria database"}, "ground_state": {"method": "r²SCAN", "program": "our DFT code", "energy_above_hull_meV_per_atom": 0, "magnetic_order": "none"}, "notes_on_the_results": {"notes": ["Part of Y 4d lies far down, among the s bands, which pull its lower mark down to −10.8 eV, and can pull its centre too, which comes out at −4.06 eV, so neither is given as a value.", "Within 1.5 eV of the Fermi level the density of states, per eV and atom and averaged over about 0.1 eV, is highest (0.77) at the upper end of that range. Within 1.5 eV of the Fermi level it is lowest (0.081) at the lower end of that range."]}, "run_times": {"this_property": ["Our DFT code, r²SCAN single point with density of states (6 atoms, 9×9×9 k-mesh, 17×17×17 k-mesh for the density of states): 25 s on 16 vCPUs (AMD EPYC)."]}}